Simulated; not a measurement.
{"subject": "Diffusion of one Ru adatom on Rh(111)", "series": ["Adatoms on Rh(111), in which the adatom changes", "Ru adatoms on metals' close-packed faces, in which the substrate's metal changes"], "substrate": "The cell has Rh₆₄ and one adatom, in 10.69 × 10.69 Å at 60°, and is 22.1 Å high. It was cut from the fcc crystal (a = 3.780 Å in PBEsol), with close-packed rows along x, and its lowest 32 atoms are held. The clean slab was relaxed in each semilocal method, also from one random shake, which found nothing lower by over 0.02 eV. No other reconstruction was tried, whatever the real face does.", "method": {"PBEsol": "Plane-wave PAW in the DFT code, with a cutoff of 420 eV (the middle of a smooth one), 3 × 3 k-points centred on Γ, Gaussian smearing of 0.15 eV extrapolated to zero, and a dipole correction. Spin is collinear, with a free moment. Each site and saddle is converged to 0.03 eV/Å on DFT's own forces, and each saddle's DFT curvature along its path is negative or nearly zero, unless a doubt says otherwise. Forces had an SCF tolerance of 1e-6 eV an atom, which is looser than the default. Each energy had the default, and the program's search for lower electronic states. In a magnetic slab that search keeps the order of the slab's moments.", "r²SCAN+rVV10": "Converged in the same way at its own lattice constant (+0.2%), with a cutoff of 450 eV. Its points began at PBEsol's, and it had no search of its own for other sites or paths.", "RPBE": "Converged in the same way at its own lattice constant (+1.9%), with a cutoff of 420 eV. Its points began at PBEsol's, and it had no search of its own for other sites or paths.", "search": "The learned potential PET-MAD-S v1.6.0 and then PET-OMat-S v1.0.0, corrected to this case's 11 PBEsol points, proposed the structures. From 6 unlike places it found 2 sites and traced 2 paths between sites, and 4 exchanges with one surface atom, of which DFT followed the lowest if it came within about 0.6 eV of the hops. Every energy here is DFT's, but which sites a saddle joins, and the stability of each point in other directions, rest on that corrected potential. An exchange that DFT didn't follow can still end far below the adatom's lowest site.", "left_out": "The energies have no zero-point or thermal part, and no spin–orbit coupling. The cell is neutral, and the surface has no defects but those named."}, "known_errors": ["Against 87 measured barriers on flat faces, mostly of metals, r²SCAN+rVV10's median error is 26% (0.08 eV), more often too high than too low, which misses our mark of 20%. Between cases that share an adatom or a substrate and differ by over 0.1 eV, it has the right order in 169 of 186 pairs, with a mean error of 47% of the mean difference. The measurements have errors too, and those of different laboratories sometimes differ severalfold. On the 67 that all three have, the median errors are 25% in r²SCAN+rVV10, 26% in PBEsol and 19% in RPBE.", "Against 26 measured adsorption energies of metal atoms, nearly all on metals, r²SCAN+rVV10's median error is 26% (0.53 eV; always guessing the measured median gives 15%), and it binds too strongly in 21. That misses our mark of 10%.", "A harder search from other starts, begun on another potential, was made for 24 random cases of this sort. It changed none of 31 barriers by over 0.03 eV, and 2 more had a value in only one of the searches. Rearranged structures are only met by chance, and it met one over 0.1 eV below the usual search's lowest in 1 of those cases. In one its lowest site was 1.6 eV (20%) higher.", "In 15 random cases on flat metals, two more layers with a finer k-mesh and more vacuum changed barriers by a mean of 0.01 eV (2% of their mean size) and at most 0.03 eV, and adsorption energies by a mean of 0.04 eV (1% or less of their mean size) and at most 0.14 eV. In 1 case the larger cell gave no barrier. In one more the two cells' lowest sites were unlike structures, 2.8 eV apart.", "In 11 random cases on flat metals, a wider cell changed barriers by a mean of 0.01 eV (3% of their mean size) and at most 0.07 eV, and adsorption energies by a mean of 0.04 eV (1% of their mean size) and at most 0.11 eV. In one more the two cells' lowest sites were unlike structures, 1.1 eV apart."], "meanings": "An adsorption energy is from the clean slab and the free atom, and is negative where the atom binds. A barrier for hopping is the highest saddle on the lowest route that was found from the adatom's lowest site to a copy of it, less that site's energy. A structure counts as rearranged, and not as a site, if an atom of the slab has left its place, or if the adatom lies over 2 Å below where it would touch the slab from above (by covalent radii).", "doubts": ["Some of these results are doubtful; see the notes after them."], "energies_eV": {"barrier for hopping, in the easiest direction": {"PBEsol": 0.228, "r²SCAN+rVV10": 0.14, "RPBE": 0.179}, "adsorption energy": {"PBEsol": -5.356, "r²SCAN+rVV10": -4.591, "RPBE": -3.979}}, "agreement_between_methods": ["The barrier for hopping spans 0.088 eV among these 3 methods, or 48% of their mean size.", "The adsorption energy spans 1.377 eV among these 3 methods, or 30% of their mean size.", "They agree on the sign of each energy that more than one of them gives."], "rates_per_second": {"about": "At 25, 100, 250 and 400 °C, for crossing one copy of that saddle from the site that its barrier counts from, by transition-state theory with no tunnelling or recrossing. Every method takes PBEsol's prefactors, which treat the adatom alone, on a held slab, as a quantum harmonic oscillator. The prefactors haven't been checked against measurements, and an error of 0.1 eV in a barrier changes a rate 49-fold at 25 °C and 5.6-fold at 400 °C.", "hopping, in the easiest direction": {"prefactor": "2.7e12, 2.7e12, 2.7e12, 2.7e12 (from vibrations of 3.4, 3.4 and 5.4 THz at the site, and 4.0 and 5.8 THz across the saddle)", "note": "The barrier is under 3 kT from 400 °C in r²SCAN+rVV10. The motion is then no longer by separate hops, and the rate is only a scale.", "PBEsol": "3.8e8, 2.3e9, 1.7e10, 5.3e10", "r²SCAN+rVV10": "1.2e10, 3.5e10, 1.2e11, 2.4e11", "RPBE": "2.6e9, 1.0e10, 5.1e10, 1.2e11", "fastest_over_slowest": "31, 15, 7, 4.6"}}, "routes_in_PBEsol": {"barrier for hopping, in the easiest direction": "Routes of this height span the whole plane. On the corrected potential one of them has 2 moves, of 1.6 and 1.6 Å, and advances by (2.7, 0.0) Å."}, "sites_and_saddles_in_PBEsol": {"lowest site": {"place": "an hcp hollow (above an atom of the second layer)", "nearest_neighbours_A": "3 Rh at 2.36", "height_over_the_clean_slab's_outermost_atom_A": 1.72, "most_displaced_atom_of_the_slab": "Rh, by 0.14 Å", "adatom's_Bader_charge_e": 0.18, "adatom's_Hirshfeld_moment_muB": 1.2, "cell's_moment_muB": 1.94, "change_in_the_work_function_eV": -0.51, "atoms_around_the_adatom_A": "Ru 0.00 0.00 0.00; Rh 0.00 -1.67 -1.67; Rh 1.45 0.84 -1.67; Rh -1.45 0.84 -1.67; Rh -2.69 -1.55 -1.71; Rh 2.69 -1.55 -1.71; Rh 0.00 3.10 -1.71; Rh 0.00 0.00 -3.85"}, "saddle of the hop": {"energy_over_the_lowest_site_eV": 0.228, "place": "a bridge", "nearest_neighbours_A": "2 Rh at 2.33, 1 Rh at 2.78", "height_over_the_clean_slab's_outermost_atom_A": 1.83, "most_displaced_atom_of_the_slab": "Rh, by 0.14 Å", "adatom's_Bader_charge_e": 0.2, "adatom's_Hirshfeld_moment_muB": 1.78, "cell's_moment_muB": 2.41, "change_in_the_work_function_eV": -0.53, "adatom's_rough_share_of_the_motion_along_the_path": 0.95, "atoms_around_the_adatom_A": "Ru 0.00 0.00 0.00; Rh -1.47 -0.09 -1.81; Rh 1.47 -0.09 -1.81; Rh 0.00 2.16 -1.74; Rh 0.00 -2.39 -1.76; Rh -2.70 2.23 -1.82; Rh 2.70 2.23 -1.82; Rh -2.69 -2.44 -1.83; Rh 2.69 -2.44 -1.83; Rh 0.00 -0.89 -3.98"}, "other site 1": {"energy_over_the_lowest_site_eV": 0.106, "place": "an fcc hollow (above no atom of the second layer)", "nearest_neighbours_A": "3 Rh at 2.39", "height_over_the_clean_slab's_outermost_atom_A": 1.85, "most_displaced_atom_of_the_slab": "Rh, by 0.11 Å", "adatom's_Bader_charge_e": 0.2, "adatom's_Hirshfeld_moment_muB": 1.63, "cell's_moment_muB": 2.4, "change_in_the_work_function_eV": -0.53, "atoms_around_the_adatom_A": "Ru 0.00 0.00 0.00; Rh -1.40 -0.81 -1.77; Rh 0.00 1.61 -1.77; Rh 1.40 -0.81 -1.77; Rh -2.69 1.55 -1.83; Rh 0.00 -3.10 -1.83; Rh 2.69 1.55 -1.83"}}, "clean_surface": {"work_function_eV": {"PBEsol": 5.29, "r²SCAN+rVV10": 5.21, "RPBE": 4.95}, "top_layer's_d_band_centre_from_the_Fermi_level_eV": {"PBEsol": {"Rh": -1.87}}, "largest_Hirshfeld_moment_of_an_atom_muB": {"PBEsol": 0.0, "r²SCAN+rVV10": 0.5, "RPBE": 0.0}}, "free_atom": {"moment_muB": {"PBEsol": 4.0, "r²SCAN+rVV10": 4.0, "RPBE": 4.0}}, "notes_on_the_results": {"doubts": ["The methods give the adatom unlike spins at its lowest site, with 1.2 μB in PBEsol, 2.5 μB in r²SCAN+rVV10 and 1.9 μB in RPBE.", "The clean slab is magnetic in r²SCAN+rVV10 (up to 0.50 μB on an atom), but not in PBEsol and RPBE. That magnetism may be an error of the functional, which its values then carry."]}, "run_times": ["r²SCAN+rVV10 relaxation of a bulk metal in the DFT code (1 atoms): 9 s on 8 vCPUs (AMD EPYC).", "r²SCAN+rVV10 relaxation of a clean slab (64 atoms): 1,197 s on 16 vCPUs (AMD EPYC).", "PBEsol relaxation of a bulk metal in the DFT code (1 atoms): 8 s on 8 vCPUs (AMD EPYC).", "PBEsol relaxation of a clean slab, 2 runs (64 atoms): 31 to 162 s each on 16 vCPUs (AMD EPYC).", "search for sites and paths on the learned potential PET-MAD-S v1.6.0 (65 atoms): 265 s on 8 vCPUs (AMD EPYC).", "PBEsol single points that steer the search in the DFT code, 2 runs (65 atoms): 109 to 137 s each on 16 vCPUs (AMD EPYC).", "search for sites and paths on the learned potential PET-OMat-S v1.0.0, corrected to the DFT points so far, 2 runs (65 atoms): 69 to 125 s each on 8 vCPUs (AMD EPYC).", "PBEsol points that settle a minimum, and its search for lower states, in the DFT code, 2 runs (65 atoms): 278 to 334 s each on 16 vCPUs (AMD EPYC).", "PBEsol points that settle a saddle, and its search for lower states, in the DFT code (65 atoms): 338 s on 16 vCPUs (AMD EPYC).", "PBEsol single point of a clean slab, with the search for lower states, in the DFT code (64 atoms): 168 s on 16 vCPUs (AMD EPYC).", "PBEsol states of a free atom in the DFT code (1 atoms): 14 s on 8 vCPUs (AMD EPYC).", "PBEsol single points for the adatom's vibrations in the DFT code, 2 runs (65 atoms): 334 to 353 s each on 16 vCPUs (AMD EPYC).", "r²SCAN+rVV10 single point of a clean slab, with the search for lower states, in the DFT code (64 atoms): 282 s on 16 vCPUs (AMD EPYC).", "r²SCAN+rVV10 states of a free atom in the DFT code (1 atoms): 40 s on 8 vCPUs (AMD EPYC).", "r²SCAN+rVV10 points that settle a minimum, and its search for lower states, in the DFT code, 2 runs (65 atoms): 670 to 730 s each on 16 vCPUs (AMD EPYC).", "r²SCAN+rVV10 points that settle a saddle, and its search for lower states, in the DFT code (65 atoms): 981 s on 16 vCPUs (AMD EPYC).", "RPBE relaxation of a bulk metal in the DFT code (1 atoms): 8 s on 8 vCPUs (AMD EPYC).", "RPBE relaxation of a clean slab, 2 runs (64 atoms): 42 to 255 s each on 16 vCPUs (AMD EPYC).", "RPBE single point of a clean slab, with the search for lower states, in the DFT code (64 atoms): 211 s on 16 vCPUs (AMD EPYC).", "RPBE states of a free atom in the DFT code (1 atoms): 16 s on 8 vCPUs (AMD EPYC).", "RPBE points that settle a minimum, and its search for lower states, in the DFT code, 2 runs (65 atoms): 302 to 305 s each on 16 vCPUs (AMD EPYC).", "RPBE points that settle a saddle, and its search for lower states, in the DFT code (65 atoms): 481 s on 16 vCPUs (AMD EPYC)."]}